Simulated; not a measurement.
{"formula": "CaMoO4", "space_group": "I4_1/amd", "property": "Seebeck coefficient against doping and temperature", "of": {"carriers": "electrons"}, "method": {"name": "Boltzmann equation at a constant relaxation time, on HSE06's bands with spin–orbit coupling, as our own script fitted them to its levels and r²SCAN's", "program": "The DFT code and BoltzTraP2 26.3.1", "known_error": "In our only tests with gaps over 1 eV in r²SCAN, on three oxides and TiCoSb, whose gaps reach 2.2 eV, it fell short of all 14 measured coefficients, typically by a third."}, "notes": ["BoltzTraP2 interpolated the bands from 80 k-points that symmetry leaves distinct, and misses further points near the edges by about 1 meV.", "Each mass is that of one parabolic band with as many electrons and the same conductivity or Seebeck coefficient.", "The values without an axis are for grains of all orientations side by side.", "While one sign of carrier conducts, the coefficient depends on how the relaxation time changes with energy, and not on its length. The second set of values has scattering in proportion to the density of states, which in doped crystals missed measurements by more, nearly always falling short, and sometimes had the wrong sign.", "The highest power factor is sought among the dopings of 10¹⁷ to 10²¹ per cm³ that give the coefficient the carriers' own sign, and leave the Fermi level within 0.5 eV of the gap.", "Doping only moves the Fermi level in the static crystal's bands, which is crude at 10²¹ per cm³. Phonon drag and polarons are left out, and whether the crystal can be so doped or so heated isn't calculated.", "The remaining notes are on the crystal's structure and ground state.", "In a wide-gap oxide of Ti, V, Nb, Ta, Mo or W, the gap in r²SCAN is typically 0 to 15% below the measured edge of absorption, by our tests."], "caution": "The crystal's structure or ground state is in some doubt; see the notes after the results.", "values": {"net_doping_per_cm3": [1e+18, 1e+19, 1e+20, 1e+21], "seebeck_coefficient_microvolt_per_K": {"300 K": [-514, -318, -139, -37], "600 K": [-606, -408, -217, -71], "900 K": [-659, -461, -267, -99]}, "seebeck_coefficient_with_scattering_by_density_of_states_microvolt_per_K": {"300 K": [-462, -268, -100, -13], "600 K": [-552, -355, -167, -29], "900 K": [-602, -405, -212, -48]}, "seebeck_coefficient_by_axis_microvolt_per_K": {"a": {"300 K": [-514, -318, -140, -37], "600 K": [-606, -408, -218, -71], "900 K": [-660, -462, -268, -100]}, "c": {"300 K": [-514, -318, -139, -36], "600 K": [-605, -407, -216, -69], "900 K": [-658, -460, -266, -99]}}, "conductivity_over_relaxation_time_1e18_per_ohm_m_s": {"300 K": [0.023, 0.23, 2.2, 18], "600 K": [0.022, 0.22, 2.1, 18], "900 K": [0.02, 0.2, 1.9, 16]}, "conductivity_over_relaxation_time_by_axis_1e18_per_ohm_m_s": {"a": {"300 K": [0.022, 0.22, 2.1, 18], "600 K": [0.021, 0.2, 2.0, 17], "900 K": [0.019, 0.19, 1.8, 15]}, "c": {"300 K": [0.026, 0.26, 2.5, 20], "600 K": [0.024, 0.24, 2.3, 19], "900 K": [0.022, 0.22, 2.1, 17]}}, "fermi_level_above_the_conduction_band_bottom_eV": {"300 K": [-0.09, -0.03, 0.06, 0.27], "600 K": [-0.24, -0.12, 0.02, 0.26], "900 K": [-0.41, -0.23, -0.04, 0.23]}, "conductivity_mass_in_electron_masses": {"300 K": [1.2, 1.2, 1.3, 1.5], "600 K": [1.3, 1.3, 1.3, 1.6], "900 K": [1.4, 1.4, 1.5, 1.8]}, "seebeck_mass_in_electron_masses": {"300 K": [1.2, 1.2, 1.2, 1.2], "600 K": [1.2, 1.2, 1.2, 1.2], "900 K": [1.2, 1.2, 1.2, 1.2]}, "highest_power_factor_over_relaxation_time_1e10_W_per_m_K2_s": {"300 K": 4.4, "600 K": 12, "900 K": 19}, "doping_at_that_power_factor_per_cm3": {"300 K": 1e+20, "600 K": 3e+20, "900 K": 4e+20}, "seebeck_coefficient_at_that_power_factor_microvolt_per_K": {"300 K": -137, "600 K": -142, "900 K": -155}, "gap_of_these_bands_eV": 5.28}, "structure": {"origin_choice": 2, "cell": {"a": 7.358, "c": 6.599}, "sites": [["Ca", "4a", 0, 0.75, 0.125], ["Mo", "4b", 0, 0.25, 0.375], ["O", "16h", 0, 0.0615, 0.2095]], "relaxed_in": "r²SCAN", "starting_structure": "a guess, made by putting other elements into another crystal's structure, and relaxing or resizing it with learned potentials"}, "ground_state": {"method": "r²SCAN", "program": "dft", "energy_above_hull_meV_per_atom": 43, "magnetic_order": "none"}, "notes_on_the_results": {"notes": ["The bands are r²SCAN's, corrected by a fit to HSE06's own levels at 38 k-points. Near the edges the fit misses a point that is left out of it by about 1 meV, on average.", "The bands have a gap of 5.28 eV, against a gap of 4.20 eV in r²SCAN with spin–orbit coupling.", "Within 0.3 eV of their bottom, the conduction bands have minima at Γ (one valley).", "The remaining notes are on the crystal's structure and ground state.", "The crystal lies 43 meV per atom above another structure of this formula, a measured one (COD 1570754) in space group I4_1/a."]}, "run_times": {"this_property": ["r²SCAN+SOC single point with band energies, 2 runs (12 atoms, 45 k-points): 18 s (bands at 30 k-points) and 19 s (bands at 69 k-points) on 16 vCPUs (Intel Xeon).", "r²SCAN+SOC single point with band energies, 2 runs (12 atoms, 45 k-points): 17 s (bands at 5 k-points) and 20 s (bands at 6 k-points) on 4 vCPUs (Intel Xeon).", "Gaussian-process model of a hybrid's correction to the bands, 3 runs: 1 to 2 s each on 4 vCPUs (AMD EPYC), summing to 5 s.", "HSE06+SOC single point with band energies, 2 runs (12 atoms, 3×3×3 k-mesh, light settings): 39 s (bands at 14 k-points) and 44 s (bands at 18 k-points) on 16 vCPUs (AMD EPYC).", "BoltzTraP2, band interpolation and Boltzmann transport (12 atoms, 14 bands, 80 irreducible k-points): 5 s on 4 vCPUs (AMD EPYC).", "BoltzTraP2, band interpolation and search for valleys (12 atoms, 14 bands, 80 irreducible k-points): 3 s on 4 vCPUs (AMD EPYC).", "Together these used 35 vCPU-minutes."]}}